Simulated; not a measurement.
{"material": "Zr₃Cu₄Si₂ on ZnTe(001)", "family": "metallic compounds on III–V and II–VI semiconductors", "design": {"semiconductor": "ZnTe", "face": "(001)", "contact": "Zr3Cu4Si2"}, "name": "Zr₃Cu₄Si₂ on ZnTe(001)", "semiconductor": "ZnTe", "semiconductor_face": "(001)", "contact": "Zr3Cu4Si2", "contact_structure": "relaxed from COD 1539121", "contact_space_group": "P-62m", "spin": "none, so any magnetic order is left out", "terminating_element": null, "segregated_element": null, "method": "Periodic cells of alternating semiconductor and contact, each with two interfaces and its own orientation of the contact, which takes the strain. The learned potential PET-MAD chose each cell's endings and arrangement. Our DFT code then relaxed all but the semiconductor's middle in r²SCAN (PAW, 480 eV). A barrier joins r²SCAN's Fermi level to the bulk's HSE06 band edges through the electrostatic potential in that middle, with spin–orbit coupling in the valence edge. It and the interface energy are means of the cell's two interfaces. The interface energy is against the bulk semiconductor and the strained contact, whose strain energy is the learned potential's, at the chemical potentials given, which are in the middle of any range that is left free, and against the pure element for any added atoms. That with no reservoir has each cell at the potentials that favour it least, of those that the two crystals allow. A relaxation has settled once its forces are under 0.12 eV/Å and the next step promises under 0.03 eV, or once they are under 0.35 eV/Å and two steps have gained under 0.03 eV.", "check_against_measurements": {"summary": "This method failed its comparison with measurements on such contacts. Against 47 published barriers of cleanly laid contacts on III–V crystals, nearly all pure metals and two on an antimony-covered face, it was 0.30 eV off (root mean square), and 0.19 eV too low on average. The difference between two contacts on one crystal was 0.22 eV off, which is worse than the 0.17 eV of predicting none, though the difference between two semiconductors under one metal did beat that. These compounds, the ordered alloys and interface energies are unchecked. So these values are this method's, and aren't known to be a real contact's.", "properties": {}}, "notes": ["with one cell, the barrier is that of the arrangement found, and another search could give a different one", "every interface is clean and at 0 K; the search lets the outer 3 to 4 Å of each crystal mix, which for a reactive metal can take up most or all of the contact, as that may be only 11 Å thick", "the search is short and can miss the lowest arrangement, and the barriers have no image lowering or band bending", "the k-mesh is shifted to leave out the zone's centre, so states at a band's very edge aren't sampled; a negative barrier means that the Fermi level lies in the band, and its size is rough", "VASP supplied the band edges' small steps from the k-mesh to the true extrema, and the spin–orbit shift", "the comparison with measurements above has no II–VI crystal; in a separate one, electron barriers on ZnS, ZnTe and CdTe were nearly 0.4 eV too low"], "caution": "Some of these results are doubtful; see the notes after them.", "electron_barrier_eV": 0.99, "hole_barrier_eV": 0.97, "hse06_band_gap_eV": 1.96, "interface_energy_J_per_m2": 0.57, "interface_energy_with_no_reservoir_J_per_m2": 1.79, "values_are": "means over the cells", "cells_without_a_result": 0, "barrier_standard_error_eV": 0.26, "barrier_standard_error_is": "from the difference between a cell's two interfaces", "chemical_potentials_against_the_elements_eV": {"Zn": -0.57, "Te": -0.57, "Zr": -0.57, "Cu": -0.42, "Si": -0.85}, "cells": [{"contact_face": "(10-10)", "contact_strains_percent": [2.2, -3.4], "area_angstrom2": 74.8, "formula": "Cu24Si12Te34Zn28Zr25", "electron_barrier_eV": 0.99, "hole_barrier_eV": 0.97, "interface_energy_J_per_m2": 0.57, "rough_electron_barriers_at_the_semiconductors_upper_and_lower_faces_from_the_field_in_its_middle_eV": [1.25, 0.73], "depth_of_the_deepest_atom_whose_bonding_differs_from_the_bulks_angstrom": 4.6, "k_mesh": [4, 2, 1], "largest_force_eV_per_angstrom": 0.076, "relaxation_settled": true, "thickest_mixed_layer_angstrom": 0.7, "contact_atoms": 61, "contact_atoms_over_3.6_angstrom_from_the_semiconductors": 41, "structure_from_the_learned_potential": {"lattice_angstrom": [[4.324, 4.324, 0.0], [-8.647, 8.647, 0.0], [4.404, -0.343, 37.112]], "species": ["Cu", "Cu", "Zr", "Zr", "Zr", "Cu", "Cu", "Cu", "Cu", "Cu", "Cu", "Cu", "Si", "Si", "Si", "Zr", "Zr", "Zr", "Zr", "Zr", "Zr", "Te", "Te", "Te", "Zr", "Te", "Te", "Zn", "Zn", "Zn", "Zn", "Te", "Te", "Te", "Te", "Zn", "Zn", "Zn", "Zn", "Te", "Te", "Te", "Te", "Zn", "Zn", "Zn", "Zn", "Te", "Te", "Te", "Te", "Zn", "Zn", "Zn", "Zn", "Te", "Te", "Te", "Te", "Zn", "Zn", "Zn", "Zn", "Te", "Te", "Te", "Te", "Zn", "Zn", "Zn", "Zn", "Te", "Te", "Te", "Te", "Zn", "Zn", "Zn", "Te", "Te", "Zn", "Te", "Te", "Te", "Zr", "Zr", "Zr", "Zr", "Zr", "Zr", "Si", "Si", "Si", "Cu", "Cu", "Cu", "Cu", "Cu", "Cu", "Cu", "Cu", "Cu", "Zr", "Zr", "Zr", "Cu", "Cu", "Cu", "Si", "Si", "Si", "Zr", "Zr", "Zr", "Zr", "Zr", "Zr", "Si", "Si", "Si", "Cu", "Cu", "Cu"], "cartesian_positions_angstrom": [[-1.917, 9.175, -15.049], [-6.695, 7.289, -15.105], [-3.769, 7.331, -15.185], [-6.682, 10.228, -15.088], [-0.841, 4.392, -15.111], [-3.796, 4.386, -15.131], [-4.788, 12.068, -14.901], [-0.889, 1.534, -14.944], [1.015, 6.298, -14.898], [-1.063, 7.152, -13.942], [-3.915, 10.015, -13.837], [1.825, 4.26, -13.795], [-5.569, 8.354, -13.354], [-2.698, 5.505, -13.401], [0.161, 2.651, -13.065], [-5.314, 5.684, -12.715], [-8.153, 8.615, -12.496], [-2.506, 2.967, -12.428], [-6.003, 10.737, -12.057], [-0.381, 5.174, -12.075], [-3.18, 7.812, -12.146], [-3.311, 10.445, -10.996], [-0.665, 7.809, -10.727], [2.263, 4.722, -10.646], [0.111, 2.397, -10.237], [-6.538, 9.124, -9.696], [-1.869, 4.375, -9.716], [-4.695, 6.842, -9.924], [-4.179, 4.281, -8.268], [0.487, 4.466, -8.375], [-8.38, 8.596, -7.92], [-0.019, 2.265, -6.846], [0.05, 6.461, -6.835], [-4.351, 6.542, -7.033], [-4.342, 10.643, -6.923], [-2.162, 10.809, -5.35], [2.162, 2.162, -5.35], [2.162, 6.486, -5.35], [-2.162, 6.486, -5.35], [-6.486, 8.647, -3.822], [2.162, 4.324, -3.822], [-2.162, 4.324, -3.822], [-2.162, 8.647, -3.822], [0.0, 8.647, -2.293], [-4.324, 8.647, -2.293], [4.324, 4.324, -2.293], [0.0, 4.324, -2.293], [-4.324, 6.486, -0.764], [-4.324, 10.809, -0.764], [0.0, 2.162, -0.764], [0.0, 6.486, -0.764], [2.162, 6.486, 0.764], [-2.162, 6.486, 0.764], [-2.162, 10.809, 0.764], [2.162, 2.162, 0.764], [-2.162, 4.324, 2.293], [-2.162, 8.647, 2.293], [-6.486, 8.647, 2.293], [2.162, 4.324, 2.293], [4.324, 4.324, 3.822], [0.0, 4.324, 3.822], [0.0, 8.647, 3.822], [-4.324, 8.647, 3.822], [0.0, 2.162, 5.35], [0.0, 6.486, 5.35], [-4.324, 6.486, 5.35], [-4.324, 10.809, 5.35], [-2.143, 10.787, 6.789], [2.144, 2.332, 6.829], [2.161, 6.468, 6.988], [-2.166, 6.333, 6.931], [-6.415, 8.698, 8.181], [-2.218, 8.669, 8.344], [2.021, 4.292, 8.529], [-2.08, 4.278, 8.632], [-4.29, 12.788, 9.52], [-4.37, 4.561, 9.777], [-4.371, 8.997, 9.789], [-4.665, 6.838, 11.188], [0.568, 1.728, 11.206], [-1.485, 3.218, 11.859], [-4.073, 10.906, 11.89], [-1.022, 8.007, 12.254], [1.567, 5.164, 12.5], [-3.776, 8.268, 13.439], [2.048, 2.446, 13.475], [-1.114, 5.431, 13.496], [-6.007, 6.167, 13.86], [-0.151, 0.339, 13.909], [-3.163, 3.224, 14.226], [-6.188, 8.744, 14.706], [-0.456, 2.985, 14.712], [-3.402, 5.902, 14.783], [1.171, 4.65, 15.229], [-4.544, 10.397, 15.288], [-1.715, 7.502, 15.347], [3.233, 3.803, 16.338], [-2.511, 9.578, 16.356], [-7.31, 7.671, 16.484], [-1.554, 1.893, 16.503], [0.309, 6.632, 16.515], [-4.444, 4.771, 16.552], [1.367, 1.931, 16.552], [-1.52, 4.794, 16.567], [-4.408, 7.723, 16.583], [-4.562, 10.421, 17.879], [1.234, 4.625, 17.863], [-1.705, 7.565, 17.904], [-6.225, 8.763, 18.355], [-0.445, 2.976, 18.341], [-3.348, 5.898, 18.361], [-0.292, 0.24, 18.769], [-3.174, 3.17, 18.815], [-6.087, 6.039, 18.792], [1.857, 2.412, 19.779], [-1.002, 5.319, 19.725], [-3.929, 8.197, 19.8], [-4.07, 10.91, 20.218], [1.733, 5.143, 20.182], [-1.199, 8.063, 20.198], [-6.726, 8.257, 20.695], [-0.928, 2.463, 20.639], [-3.867, 5.404, 20.671]]}, "structure_relaxed_in_r2scan": {"lattice_angstrom": [[4.324, 4.324, 0.0], [-8.647, 8.647, 0.0], [4.416, -0.35, 37.206]], "species": ["Cu", "Cu", "Zr", "Zr", "Zr", "Cu", "Cu", "Cu", "Cu", "Cu", "Cu", "Cu", "Si", "Si", "Si", "Zr", "Zr", "Zr", "Zr", "Zr", "Zr", "Te", "Te", "Te", "Zr", "Te", "Te", "Zn", "Zn", "Zn", "Zn", "Te", "Te", "Te", "Te", "Zn", "Zn", "Zn", "Zn", "Te", "Te", "Te", "Te", "Zn", "Zn", "Zn", "Zn", "Te", "Te", "Te", "Te", "Zn", "Zn", "Zn", "Zn", "Te", "Te", "Te", "Te", "Zn", "Zn", "Zn", "Zn", "Te", "Te", "Te", "Te", "Zn", "Zn", "Zn", "Zn", "Te", "Te", "Te", "Te", "Zn", "Zn", "Zn", "Te", "Te", "Zn", "Te", "Te", "Te", "Zr", "Zr", "Zr", "Zr", "Zr", "Zr", "Si", "Si", "Si", "Cu", "Cu", "Cu", "Cu", "Cu", "Cu", "Cu", "Cu", "Cu", "Zr", "Zr", "Zr", "Cu", "Cu", "Cu", "Si", "Si", "Si", "Zr", "Zr", "Zr", "Zr", "Zr", "Zr", "Si", "Si", "Si", "Cu", "Cu", "Cu"], "cartesian_positions_angstrom": [[-1.893, 9.2, -14.949], [-6.7, 7.284, -15.146], [-3.732, 7.36, -15.242], [-6.637, 10.255, -15.147], [-0.804, 4.452, -15.162], [-3.809, 4.38, -15.17], [-4.779, 12.105, -14.85], [-0.89, 1.538, -15.018], [1.05, 6.323, -14.807], [-1.064, 7.143, -13.998], [-3.945, 10.018, -13.931], [1.822, 4.254, -13.806], [-5.56, 8.343, -13.411], [-2.718, 5.509, -13.46], [0.165, 2.63, -13.12], [-5.296, 5.739, -12.637], [-8.084, 8.582, -12.492], [-2.518, 3.036, -12.388], [-5.968, 10.708, -12.097], [-0.41, 5.184, -12.117], [-3.181, 7.843, -12.214], [-3.304, 10.436, -10.925], [-0.672, 7.81, -10.761], [2.268, 4.7, -10.712], [0.097, 2.41, -10.248], [-6.551, 9.152, -9.693], [-1.859, 4.376, -9.702], [-4.515, 7.009, -9.846], [-4.17, 4.27, -8.258], [0.545, 4.421, -8.371], [-8.411, 8.58, -7.935], [-0.032, 2.234, -6.828], [0.047, 6.438, -6.834], [-4.35, 6.538, -7.02], [-4.34, 10.624, -6.909], [-2.162, 10.809, -5.35], [2.162, 2.162, -5.35], [2.162, 6.486, -5.35], [-2.162, 6.486, -5.35], [-6.486, 8.647, -3.822], [2.162, 4.324, -3.822], [-2.162, 4.324, -3.822], [-2.162, 8.647, -3.822], [0.0, 8.647, -2.293], [-4.324, 8.647, -2.293], [4.324, 4.324, -2.293], [0.0, 4.324, -2.293], [-4.324, 6.486, -0.764], [-4.324, 10.809, -0.764], [0.0, 2.162, -0.764], [0.0, 6.486, -0.764], [2.162, 6.486, 0.764], [-2.162, 6.486, 0.764], [-2.162, 10.809, 0.764], [2.162, 2.162, 0.764], [-2.162, 4.324, 2.293], [-2.162, 8.647, 2.293], [-6.486, 8.647, 2.293], [2.162, 4.324, 2.293], [4.324, 4.324, 3.822], [0.0, 4.324, 3.822], [0.0, 8.647, 3.822], [-4.324, 8.647, 3.822], [0.0, 2.162, 5.35], [0.0, 6.486, 5.35], [-4.324, 6.486, 5.35], [-4.324, 10.809, 5.35], [-2.144, 10.766, 6.796], [2.149, 2.352, 6.814], [2.153, 6.501, 6.972], [-2.165, 6.339, 6.935], [-6.367, 8.709, 8.134], [-2.212, 8.671, 8.37], [1.974, 4.325, 8.491], [-2.057, 4.286, 8.625], [-4.302, 13.042, 9.325], [-4.34, 4.693, 9.735], [-4.363, 9.071, 9.841], [-4.705, 6.888, 11.189], [0.627, 1.724, 11.208], [-1.406, 3.262, 11.819], [-4.095, 10.84, 11.984], [-1.047, 7.985, 12.306], [1.561, 5.168, 12.459], [-3.77, 8.264, 13.551], [2.056, 2.459, 13.582], [-1.099, 5.432, 13.526], [-5.974, 6.198, 13.789], [-0.114, 0.366, 13.816], [-3.098, 3.205, 14.219], [-6.204, 8.732, 14.804], [-0.435, 2.96, 14.759], [-3.413, 5.869, 14.824], [1.164, 4.643, 15.266], [-4.562, 10.391, 15.385], [-1.711, 7.469, 15.41], [3.267, 3.835, 16.235], [-2.477, 9.591, 16.249], [-7.312, 7.638, 16.568], [-1.556, 1.886, 16.548], [0.318, 6.62, 16.466], [-4.434, 4.737, 16.589], [1.407, 1.953, 16.623], [-1.5, 4.791, 16.61], [-4.361, 7.743, 16.644], [-4.589, 10.388, 17.958], [1.189, 4.61, 17.916], [-1.705, 7.503, 17.955], [-6.253, 8.72, 18.413], [-0.467, 2.945, 18.388], [-3.369, 5.846, 18.399], [-0.357, 0.182, 18.758], [-3.226, 3.087, 18.796], [-6.133, 5.967, 18.77], [1.81, 2.342, 19.899], [-1.063, 5.25, 19.855], [-3.971, 8.131, 19.893], [-4.082, 10.88, 20.277], [1.706, 5.098, 20.232], [-1.216, 8.021, 20.246], [-6.739, 8.223, 20.746], [-0.97, 2.452, 20.677], [-3.865, 5.353, 20.701]]}}], "notes_on_the_results": {"notes": ["in cell 1 the two interfaces together are rich in the semiconductor's anions, as the search could choose among a face's endings and add atoms; a real contact with fewer to draw on could have another barrier", "the search could add or remove atoms at the chemical potentials given, as if from a reservoir, and the interface energy includes what that gained; had the two crystals been their only source, with pure elements left over, the same cells would give 1.79 J/m², or less if those elements reacted in turn", "the calculated gap is 0.2 to 0.4 eV narrower than the measured one"]}, "run_times": ["structure search with the learned potential PET-MAD (123 atoms): 1,039 s on 16 vCPUs (AMD EPYC).", "r²SCAN relaxation in our DFT code (123 atoms): 257 s on 16 vCPUs (AMD EPYC).", "r²SCAN single point in our DFT code (123 atoms): 583 s on 16 vCPUs (AMD EPYC)."]}